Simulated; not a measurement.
{"formula": "Pr2O3", "space_group": "P-3m1", "property": "relaxed structure and ground state", "method": {"name": "LAK", "program": "VASP 6.6.1", "in_general": "The crystal is relaxed with density functional theory in VASP, a plane-wave PAW code, using LAK, a meta-GGA functional, with spin. DFT starts from a learned potential's guess (PET-MAD or PET-OMat) where that lies near the starting structure, and from the starting structure too where the guess goes far. A few collinear magnetic orders are tried wherever a moment survives, and the relaxation keeps the starting symmetry unless such an order lowers it. All this is at 0 K, for perfectly ordered crystals, without zero-point energy, spin–orbit coupling, a Hubbard U or long-range dispersion forces. VASP gives the energies, forces and stresses, and our own optimiser moves the atoms and the cell, with the stress corrected for the finite cutoff.", "caveats": ["Holding 4f in the core can leave false steps in formation energy against La and Lu, which keep it in the valence. We haven't measured them in LAK. A frozen 4f shell overstates the lanthanides' contraction. In our r²SCAN tests against measured cells, insulators' volumes were typically 2% too large with Pr or Nd and 1 to 2% too small with Dy to Tm, against 0.5% too large with Y, La or Lu.", "A structure of 1926 has it in P321. This is the accepted one, in P-3m1.", "Our PAW files hold the 4f electrons of Pr in the core, as those of a trivalent ion, so its 4f moments and levels are left out unless a method treats that shell by name."]}, "notes": ["Pr is calculated as trivalent, with its 4f electrons held in the core, so their moment and levels are left out.", "Holding 4f in the core can leave false steps in formation energy against La and Lu, which keep it in the valence. We haven't measured them in LAK. A frozen 4f shell overstates the lanthanides' contraction. In our r²SCAN tests against measured cells, insulators' volumes were typically 2% too large with Pr or Nd and 1 to 2% too small with Dy to Tm, against 0.5% too large with Y, La or Lu."], "structure": {"cell": {"a": 3.912, "c": 6.194}, "sites": [["Pr", "2d", "1/3", "2/3", 0.2488], ["O", "1a", 0, 0, 0], ["O", "2d", "1/3", "2/3", 0.645]], "relaxed_in": "LAK", "starting_structure": "a calculated one from the Materials Project", "before_relaxation": {"space_group": "P-3m1", "cell": {"a": 3.889, "c": 6.059}, "sites": [["Pr", "2d", "1/3", "2/3", 0.2472], ["O", "1a", 0, 0, 0], ["O", "2d", "1/3", "2/3", 0.6455]]}}, "values": {"volume_Å3_per_atom": 16.42, "density_g_per_cm3": 6.67, "formation_energy_eV_per_atom": -3.58, "band_gap_eV": 4.23, "least_direct_gap_eV": 4.59, "magnetic_order_without_4f_moments": "none"}, "notes_on_the_results": {"notes": ["Relaxed Pr₂O₃: space group P-3m1, 5 atoms in the primitive cell, 16.42 Å³ per atom, 6.67 g/cm³", "Neighbours: Pr has 7 O (3 at 2.35, 1 at 2.45 and 3 at 2.73 Å). O1 has 6 Pr at 2.73 Å. O2 has 4 Pr (3 at 2.35 and 1 at 2.45 Å). The shortest Pr–Pr distance is 3.82 Å.", "Formation energy: −3.580 eV per atom, from double hcp Pr (space group P6_3/mmc, with weak antiferromagnetic 5d moments in LAK) and O₂ molecules.", "Magnetism: no moments survive from a start with parallel spins. Pr's 4f moment is left out, since its 4f electrons are held in the core.", "Band gap (LAK): 4.23 eV, indirect, from Γ to K. The least direct gap is 4.59 eV, at K."]}, "run_times": {"this_calculation": ["VASP, LAK single point, 2 runs (5 atoms): 34 s (75 k-points, spin-polarised, light settings) and 35 s (288 k-points) on 4 vCPUs (AMD EPYC).", "The learned potential PET-OMat, finite-difference Hessian to precondition DFT's relaxation (5 atoms): 9 s on 4 vCPUs (AMD EPYC).", "VASP, LAK relaxation (5 atoms, 75 k-points, 4 steps): 78 s on 4 vCPUs (AMD EPYC).", "VASP, LAK single point with band energies (5 atoms, 144 k-points, bands at 108 k-points): 88 s on 4 vCPUs (AMD EPYC).", "Together these used 16 vCPU-minutes."]}}